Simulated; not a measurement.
{"formula": "Ba3Zn8", "space_group": "Immm", "property": "orbital make-up of the electronic states", "method": {"name": "r²SCAN, with Löwdin's projections of the states", "program": "our DFT code", "known_error": "In our tests on 61 crystals, our DFT code and VASP agreed within 0.05 eV on a centre and 1 point on a share nine times in ten, but another choice of orbitals often changes a share by 10 to 60% of itself, and typically moves a centre by 0.1 eV, or by 0.3 for an early metal's d and 0.7 for a metal's p."}, "notes": ["Our DFT code projects the states on free atoms' orbitals, made orthogonal by Löwdin's method, and our own script averages over energy, so counts and shares are approximate.", "A shell's centre is the mean energy of the middle 80% of its filled states, over all its element's atoms, and its marks are the means around their 10% and 90% points. Its count includes its share of the bonds, so a formally empty shell has one too.", "In our tests against measurement (in arXiv:1505.05245 and arXiv:2007.11150), r²SCAN put the d states of Zn and Cd 1.6 to 3.2 eV too high.", "Energies are from the Fermi level, and states are counted down to −17 eV. A shell may have gaps between its marks, so its centre is a mean and needn't be a level. Weight in a distant band can pull a mark far out, and the centre too.", "Densities of states are of both spins, and are converged to about 5%, except beside narrow peaks and in dips. Those at the Fermi level are averaged over about 0.1 eV, so beside a steep edge they take in its tail.", "The empty d shell of Ba is projected on for the shares, and not for the counts.", "The d shell of Ba is wide enough to take in part of the neighbours' states, so its weight at the Fermi level can be too high.", "These states are calculated without spin–orbit coupling, which would split Ba 5p."], "caution": "Some of these results are doubtful; see the notes after them.", "structure": {"cell": {"a": 4.556, "b": 4.562, "c": 26.802}, "sites": [["Ba", "2a", 0, 0, 0], ["Ba", "4j", 0.5, 0, 0.3479], ["Zn", "4i", 0, 0, 0.2494], ["Zn", "4i", 0, 0, 0.4492], ["Zn", "4j", 0.5, 0, 0.1013], ["Zn", "4j", 0.5, 0, 0.2024]], "relaxed_in": "r²SCAN", "starting_structure": "a calculated one from the Alexandria database"}, "values": {"filled_shells": {"Ba 5p": {"electrons_per_atom": 6.0, "centre_eV": -13.83, "lower_mark_eV": -14.1, "upper_mark_eV": -13.6}, "Zn 3d": {"electrons_per_atom": 10.0, "centre_eV": -7.37, "lower_mark_eV": -7.7, "upper_mark_eV": -7.0}}, "states_at_the_fermi_level_per_eV_per_atom": 0.69, "mean_states_per_eV_per_atom_in_ranges_from_the_fermi_level": {"−1.5 to 0 eV": 0.47, "−0.3 to 0 eV": 0.71, "0 to 0.3 eV": 0.76, "0 to 1.5 eV": 0.63}, "shares_at_the_fermi_level_percent": {"Ba 5d": 47, "Zn 3d": 1, "the rest": 53}, "states_at_the_fermi_level_per_eV_per_atom_of_its_element": {"Ba 5d": 1.18, "Zn 3d": 0.006}}, "ground_state": {"method": "r²SCAN", "program": "our DFT code", "energy_above_hull_meV_per_atom": 43, "magnetic_order": "none"}, "notes_on_the_results": {"notes": ["Within 1.5 eV of the Fermi level the density of states, per eV and atom and averaged over about 0.1 eV, is highest (0.86) at +0.50 eV. It stays above half of that from −0.58 to +1.08 eV. Within 1.5 eV of the Fermi level it is lowest (0.27) at the lower end of that range.", "The rest of the states lies in shells that aren't named, such as most elements' outer s, or in no orbital, as between the atoms. At the Fermi level it is so large that the named shells are a poor description. Most metals' empty p shells aren't projected on, so their neighbours' counts and shares take in part of that weight."]}, "run_times": {"this_property": ["Our DFT code, r²SCAN single point with density of states, 2 runs (11 atoms, 8×8×8 k-mesh, 15×15×15 k-mesh for the density of states): 61 to 67 s each on 16 vCPUs (AMD EPYC).", "Of these, the runs added for the analysis of the shells (methods run: r²SCAN) used 16 vCPU-minutes.", "Of these, the runs added for the analysis of the Fermi level (methods run: r²SCAN) used 18 vCPU-minutes.", "A calculation may also rest on runs that weren't added for it."]}}